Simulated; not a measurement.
{"formula": "VNiZn", "space_group": "Pmmn", "property": "electric field gradients and quadrupole couplings", "method": {"name": "r²SCAN", "program": "dft", "known_error": "In our tests on 74 crystals, none a known magnet or with a U, 83 quadrupole couplings lay typically 10% from the measured ones, but small ones can be far off, and in four salts with nearly degenerate d orbitals Fe's Mössbauer splittings were mostly 1.6 to 3 times too large."}, "notes": ["The gradients are for atoms at rest. Vzz is the tensor's principal value of largest size. A coupling is the size of eQVzz/h, for the isotope's tabulated quadrupole moment Q (Stone, IAEA, INDC(NDS)-0833, 2021).", "The gradients are those of the magnetic state, whose order, uneven filling of the orbitals or slight distortion can give a site a gradient or an asymmetry that the structure's symmetry forbids. Where it makes a site's atoms differ, the largest is given. An NQR line leaves out the hyperfine field of that order, which would split it."], "caution": "Some of these results are doubtful; see the notes after them.", "values": {"sites": {"V": {"Vzz_1e21_V_per_m2": 1.43, "asymmetry": 0.93, "Vzz_axis": "along c (towards a neighbouring Zn)", "isotope": "51V", "quadrupole_coupling_size_MHz": 1.8, "highest_NQR_line_MHz": 0.35}, "Ni": {"Vzz_1e21_V_per_m2": null}, "Zn": {"Vzz_1e21_V_per_m2": -0.58, "asymmetry": 0.56, "isotope": "67Zn", "quadrupole_coupling_size_MHz": 1.7, "highest_NQR_line_MHz": 0.483}}}, "structure": {"origin_choice": 2, "cell": {"a": 2.817, "b": 3.09, "c": 8.523}, "sites": [["V", "2a", 0.25, 0.25, 0.0887], ["Ni", "2a", 0.25, 0.25, 0.7537], ["Zn", "2a", 0.25, 0.25, 0.4096]], "relaxed_in": "r²SCAN", "starting_structure": "a calculated one from the Alexandria database"}, "ground_state": {"method": "r²SCAN", "program": "dft", "energy_above_hull_meV_per_atom": 55, "magnetic_order": "antiferromagnetic", "kind_of_order_is_decided_in_this_method": false}, "notes_on_the_results": {"notes": ["In 10²¹ V/m², Vzz comes out as +0.35 (asymmetry 0.04) at Ni. That isn't given as a value, since it changes much with the k-points.", "By Löwdin's projections, V's d orbitals hold 4.00 electrons, and dxy + dx²−y² − (dxz + dyz)/2 − dz² is +0.01, with z along the axis of Vzz. These counts move charge from anions to cations, so they compare only between sites with like neighbours, and to about 0.03 electron. A positive imbalance makes Vzz more positive, but uneven p orbitals, which aren't counted, often outweigh it.", "At Zn, a coarser mesh of k-points may change the gradient by up to a quarter, or by 0.04 × 10²¹ V/m² where it is small.", "Where the asymmetry is near 1, Vzz's sign and axis say little.", "The remaining notes are on the crystal's structure and ground state.", "The crystal's relaxation began in space group P4/nmm with 6 atoms in the primitive cell, and didn't keep that symmetry.", "The magnetic order is undecided, since the lowest states are too close to rank with confidence. DFT often gives a metal weak moments that the real one lacks, so this one's may not be real.", "The pattern of the opposed spins is in doubt, since the order that was lowest in rougher runs seems to lack a change of structure by which the ground state gained.", "Against the structure on which the magnetic orders were first compared, the lowest one's relaxation strains the crystal by up to 4.8%."]}, "run_times": {"this_property": ["r²SCAN single point with electric field gradients, 2 runs (12 atoms, spin-polarised): 86 s (576 k-points) and 1.8 min (1,200 k-points) on 16 vCPUs (AMD EPYC).", "r²SCAN single point (12 atoms, 576 k-points, spin-polarised): 1.8 min on 16 vCPUs (AMD EPYC).", "Together these used 80 vCPU-minutes."]}}